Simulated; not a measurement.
{"formula": "La4As3Se", "space_group": "P2/c", "property": "relaxed structure and formation energy", "method": {"name": "r²SCAN+rVV10", "program": "dft"}, "notes": ["A learned potential took the relaxation's first steps, and DFT finished it. No distortion of lower symmetry was looked for, except any that an order of spins or orbitals brings, so the crystal may be unstable against one.", "The hull is built from a list of measured and predicted phases of these elements, in the same method. Most of those were relaxed by a learned potential and then loosely by DFT, which in a few left the potential's cell as it was.", "The states at the Fermi level are averaged over about 0.1 eV.", "A label such as La1 counts that element's sites, in the structure's order.", "The formation energy is relative to double hcp La, grey As and trigonal Se."], "structure": {"cell": {"a": 7.529, "b": 8.702, "c": 7.536, "beta": 109.46}, "sites": [["La", "4g", 0.2438, 0.1286, 0.0007], ["La", "4g", 0.248, 0.3784, 0.497], ["As", "2e", 0, 0.1237, 0.25], ["As", "2e", 0, 0.6264, 0.25], ["As", "2f", 0.5, 0.3735, 0.25], ["Se", "2f", 0.5, 0.8761, 0.25]], "relaxed_in": "r²SCAN+rVV10", "before_relaxation": {"source": "a guess, made by putting other elements into another crystal's structure, and relaxing or resizing it with learned potentials", "space_group": "P2/c", "cell": {"a": 7.543, "b": 8.716, "c": 7.542, "beta": 109.5}, "sites": [["La", "4g", 0.2434, 0.1286, 0.0009], ["La", "4g", 0.2486, 0.3784, 0.4967], ["As", "2e", 0, 0.124, 0.25], ["As", "2e", 0, 0.626, 0.25], ["As", "2f", 0.5, 0.3736, 0.25], ["Se", "2f", 0.5, 0.8757, 0.25]]}}, "values": {"formation_energy_eV_per_atom": -1.994, "energy_above_hull_meV_per_atom": 0, "cohesive_energy_eV_per_atom": 5.59, "band_gap_eV": 0.0, "states_at_fermi_level_per_eV_per_atom": 0.27, "unenhanced_sommerfeld_coefficient_mJ_per_K2_per_mol_of_atoms": 0.64, "density_g_per_cm3": 6.13, "volume_Å3_per_atom": 29.09, "magnetic_order": "none", "dimensions_of_bonding": 3, "is_polar": false, "nearest_neighbours_Å": {"La–As": 3.03, "La–Se": 3.11}, "neighbours": {"La1": "4 As (2 at 3.03, 1 at 3.06 and 1 at 3.07 Å) and 2 Se at 3.11 and 3.12 Å [LaAs₄Se₂ octahedron]", "La2": "5 As at 3.05 to 3.09 Å and 1 Se at 3.12 Å [LaAs₅Se octahedron]", "As1": "6 La (2 at 3.03, 2 at 3.07 and 2 at 3.09 Å)", "As2": "6 La (2 at 3.03, 2 at 3.05 and 2 at 3.08 Å)", "As3": "6 La (2 at 3.06, 2 at 3.07 and 2 at 3.08 Å)", "Se": "6 La (2 at 3.11 and 4 at 3.12 Å)"}, "lowest_mixture_of_other_formulas": [{"formula": "La3As2Se", "space_group": "Immm", "share_of_atoms": 0.5, "formation_energy_eV_per_atom": -2.037, "structure_is_from": "Alexandria"}, {"formula": "La6As5Se", "space_group": "C2/m", "share_of_atoms": 0.5, "formation_energy_eV_per_atom": -1.95, "structure_is_from": "Alexandria"}], "energy_above_that_mixture_meV_per_atom": 0}, "notes_on_the_results": {"notes": ["Through its 4 As and 2 Se, La1 shares edges with 12 La, and corners with 6 La (La–As/Se–La 178 to 179°). Through its 5 As and 1 Se, La2 shares edges with 12 La, and corners with 6 La (La–As/Se–La 178 to 179°).", "Another structure of this formula, one from Alexandria in space group I4/mmm, lies 1 meV per atom above the crystal, which counts as a tie, and has nearly the same volume.", "The relaxed crystal is itself among the listed phases, one built by analogy with a form of La₄Sb₃Se.", "No lower state came from starting with parallel spins.", "Its electrons could fill whole bands, but these overlap the next by at least 1.46 eV."], "on_the_method": {"known_error": "On compounds with a large volume per atom in our tests, it missed measured formation enthalpies by 0.06 eV per atom and volumes by 1.7% on average. Its competing phases and elements may have used any of our builds. Put on one zero, their energies agreed within 0.13 meV per atom in nine of ten, but about one magnetic run in fifty ended in another state."}}, "run_times": {"relaxation_and_ground_state": ["The learned potential PET-MAD, first guess at the structure, which DFT may not use (16 atoms): 10 s on 4 vCPUs (Intel Xeon).", "r²SCAN+rVV10 single point, 5 runs (16 atoms): from 8 s (3×3×3 k-mesh, spin-polarised) to 29 s (192 k-points) on 16 vCPUs, summing to 78 s.", "r²SCAN+rVV10 relaxation (16 atoms, 90 k-points, 4 steps): 15 s on 16 vCPUs (AMD EPYC).", "r²SCAN+rVV10 single point with band energies (16 atoms, 120 k-points, bands at 171 k-points): 39 s on 16 vCPUs (AMD EPYC).", "Together these used 36 vCPU-minutes."]}}